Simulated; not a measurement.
{"formula": "Sc3AuGa2", "space_group": "P4/mmm", "property": "relaxed structure and formation energy", "method": {"name": "r²SCAN", "program": "our DFT code", "known_error": "On alloys and other crystals with few anions or none in our tests, it missed measured formation enthalpies by 0.05 eV per atom and volumes by 1.5% on average. Its competing phases and elements may have used any of our builds. Put on one zero, their energies agreed within 0.13 meV per atom in nine of ten, but about one magnetic run in fifty ended in another state."}, "notes": ["A learned potential took the relaxation's first steps, and DFT finished it. No distortion of lower symmetry was looked for, except any that an order of spins or orbitals brings, so the crystal may be unstable against one.", "The values with spin–orbit coupling rest on a further run, with no atom moved. All the others leave it out. In our tests on six compounds, our DFT code and VASP differed by 0.01 eV per atom on average in the coupling's effect on the formation energy.", "The hull is built from a list of measured and predicted phases of these elements, in the same method. Most of those were relaxed by a learned potential and then loosely by DFT, which in a few left the potential's cell as it was.", "In our tests the cohesive energies of 22 transition metals missed by 0.4 eV per atom on average, and a compound carries its elements' errors in proportion.", "The states at the Fermi level are averaged over about 0.1 eV.", "A label such as Sc1 counts that element's sites, in the structure's order.", "The formation energy is relative to hcp Sc (ferromagnetic in r²SCAN, unlike the real metal; the moments lower that metal by about 40 meV per Sc atom), fcc Au and α-Ga.", "Our list of phases has no other structure of this formula, so none was compared."], "structure": {"cell": {"a": 3.389, "c": 9.904}, "sites": [["Sc", "1a", 0, 0, 0], ["Sc", "2g", 0, 0, 0.3314], ["Au", "1d", 0.5, 0.5, 0.5], ["Ga", "2h", 0.5, 0.5, 0.1643]], "relaxed_in": "r²SCAN", "before_relaxation": {"source": "a calculated one from the Alexandria database", "space_group": "P4/mmm", "cell": {"a": 3.26, "c": 10.891}, "sites": [["Sc", "1a", 0, 0, 0], ["Sc", "2g", 0, 0, 0.3326], ["Au", "1d", 0.5, 0.5, 0.5], ["Ga", "2h", 0.5, 0.5, 0.1681]]}}, "values": {"formation_energy_eV_per_atom": -0.707, "energy_above_hull_meV_per_atom": 36, "cohesive_energy_eV_per_atom": 4.24, "band_gap_eV": 0.0, "states_at_fermi_level_per_eV_per_atom": 0.57, "unenhanced_sommerfeld_coefficient_mJ_per_K2_per_mol_of_atoms": 1.34, "density_g_per_cm3": 6.88, "volume_Å3_per_atom": 18.96, "magnetic_order": "none", "formation_energy_with_spin_orbit_eV_per_atom": -0.719, "band_gap_with_spin_orbit_eV": 0.0, "states_at_fermi_level_with_spin_orbit_per_eV_per_atom": 0.56, "dimensions_of_bonding": 3, "is_polar": false, "nearest_neighbours_Å": {"Sc–Ga": 2.9, "Sc–Au": 2.92}, "neighbours": {"Sc1": "8 Ga at 2.90 Å and 6 Sc (2 at 3.28 and 4 at 3.39 Å)", "Sc2": "4 Ga at 2.91 Å, 4 Au at 2.92 Å and 6 Sc (1 at 3.28, 1 at 3.34 and 4 at 3.39 Å)", "Au": "8 Sc at 2.92 Å, 2 Ga at 3.32 Å and 4 Au at 3.39 Å", "Ga": "8 Sc (4 at 2.90 and 4 at 2.91 Å), 1 Ga at 3.25 Å and 1 Au at 3.32 Å"}, "lowest_mixture_of_other_formulas": [{"formula": "ScGa", "space_group": "Cmcm", "share_of_atoms": 0.667, "formation_energy_eV_per_atom": -0.683, "structure_is_from": "the Materials Project"}, {"formula": "ScAu", "space_group": "Cmcm", "share_of_atoms": 0.333, "formation_energy_eV_per_atom": -0.86, "structure_is_by_analogy": true}], "energy_above_that_mixture_meV_per_atom": 36}, "notes_on_the_results": {"notes": ["The ScAu in the mixture lies 5 meV per atom below a measured form, which is in space group Pm-3m (COD 1510291).", "No lower state came from starting with parallel or opposed spins."]}, "run_times": {"relaxation_and_ground_state": ["The learned potential PET-MAD, first guess at the structure, which DFT may not use (6 atoms): 19 s on 4 vCPUs (AMD EPYC).", "Our DFT code, r²SCAN single point, 12 runs: from 6 s (6 atoms, 288 k-points, light settings) to 21 s (12 atoms, 144 k-points, spin-polarised, light settings) on 4 vCPUs (AMD EPYC), summing to 2.7 min.", "Our DFT code, r²SCAN relaxation (6 atoms, 324 k-points, 9 steps): 20 s on 4 vCPUs (AMD EPYC).", "Our DFT code, r²SCAN relaxation (6 atoms, 768 k-points, 5 steps): 8 s on 16 vCPUs (AMD EPYC).", "Our DFT code, r²SCAN single point with band energies (6 atoms, 384 k-points, bands at 196 k-points): 12 s on 4 vCPUs (AMD EPYC).", "Our DFT code, r²SCAN single point with density of states (6 atoms, 144 k-points, 1,152-point k-mesh for the density of states): 13 s on 4 vCPUs (AMD EPYC).", "Our DFT code, r²SCAN+SOC single point with density of states (6 atoms, 144 k-points, 1,152-point k-mesh for the density of states): 12 s on 16 vCPUs (AMD EPYC).", "Together these used 20 vCPU-minutes."]}}